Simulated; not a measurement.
{"formula": "Ca3MnCl8", "space_group": "R-3m", "property": "orbital make-up of the electronic states", "method": {"name": "r²SCAN+U+rVV10 (U = 1.7 eV on Mn), with Löwdin's projections of the states", "program": "our DFT code", "known_error": "In our tests on eleven compounds of Cr to Ni, VASP's U, which acts on other orbitals than our DFT code's, gave the d states 1 to 9 points more of the valence edge, in one made the lowest empty state another band's, and moved the d states' centre up by up to 0.4 eV and the anion's p down by up to 0.6 in the five where those were compared, while another choice of orbitals often changes a share by 10 to 60% of itself."}, "notes": ["Our DFT code projects the states on free atoms' orbitals, made orthogonal by Löwdin's method, and our own script averages over energy, so counts and shares are approximate.", "A shell's centre is the mean energy of the middle 80% of its filled states, over all its element's atoms, and its marks are the means around their 10% and 90% points. Its count includes its share of the bonds, so a formally empty shell has one too.", "Energies are from the valence-band top, and states are counted down to −12 eV, or −17 for Cl 3p. A shell may have gaps between its marks, so its centre is a mean and needn't be a level. Weight in a distant band can pull a mark far out, and the centre too.", "The U lowers the filled states of the shell that it acts on and raises the empty ones, so these figures depend on its size.", "The shares of the highest filled and the lowest empty state are means over any states that are degenerate with them. Those within 0.3 eV can differ, since a flatter band nearby can outweigh that state.", "The rest of the states lies in shells that aren't named, such as most elements' outer s, or in no orbital, as between the atoms. Most metals' empty p shells aren't projected on, so their neighbours' counts and shares take in part of that weight.", "The empty d shell of Ca is projected on for the shares, and not for the counts.", "The d shell of Ca is wide enough to take in part of the neighbours' states, so its weight in the filled states can be too high.", "The remaining notes are on the crystal's structure and ground state.", "In our tests on five chlorides and bromides, the gap in r²SCAN with a U was up to 1.5 eV too narrow.", "r²SCAN+U+rVV10 can choose the wrong magnetic order, or give one to a crystal that really has none."], "structure": {"cell": {"a": 7.982, "c": 17.13}, "sites": [["Ca", "9d", 0.5, 0, 0.5], ["Mn", "3b", 0, 0, 0.5], ["Cl", "6c", 0, 0, 0.2486], ["Cl", "18h", 0.1574, 0.8426, 0.5809]], "relaxed_in": "r²SCAN+U+rVV10 (U = 1.7 eV on Mn)", "starting_structure": "a calculated one from the Alexandria database"}, "values": {"filled_shells": {"Mn 3d": {"electrons_per_atom": 5.2, "centre_eV": -2.67, "lower_mark_eV": -3.7, "upper_mark_eV": -0.6}, "Cl 3p": {"electrons_per_atom": 5.7, "centre_eV": -2.03, "lower_mark_eV": -3.2, "upper_mark_eV": -1.1}}, "shares_within_0.3_eV_of_the_valence_band_top_percent": {"Cl 3p": 65, "Mn 3d": 32, "Ca 3d": 1, "the rest": 1}, "shares_within_0.3_eV_of_the_conduction_band_bottom_percent": {"Mn 3d": 74, "Ca 3d": 15, "Cl 3p": 2, "the rest": 9}, "shares_of_the_highest_filled_state_percent": {"Cl 3p": 68, "Mn 3d": 30, "Ca 3d": 1, "the rest": 1}, "shares_of_the_lowest_empty_state_percent": {"Ca 3d": 39, "Mn 3d": 27, "Cl 3p": 3, "the rest": 31}}, "ground_state": {"method": "r²SCAN+U+rVV10", "program": "our DFT code", "energy_above_hull_meV_per_atom": 34, "magnetic_order": "antiferromagnetic"}, "notes_on_the_results": {"notes": ["The remaining notes are on the crystal's structure and ground state.", "The spins lie 7.3 Å or more apart and hardly couple, so they would be paramagnetic at all but the lowest temperatures."]}, "run_times": {"this_property": ["Our DFT code, r²SCAN+U+rVV10 single point with density of states, 2 runs (24 atoms, 48 k-points, 336-point k-mesh for the density of states, spin-polarised): 1.9 to 2.4 min each on 16 vCPUs (Intel Xeon).", "Of these, the runs added for the analysis of the shells (methods run: r²SCAN+U+rVV10) used 30 vCPU-minutes.", "Of these, the runs added for the analysis of the band edges (methods run: r²SCAN+U+rVV10) used 38 vCPU-minutes.", "A calculation may also rest on runs that weren't added for it."]}}